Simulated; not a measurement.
{"property": "capture of carriers at a defect's level", "host": "Hf₀.₅Zr₀.₅O₂ in hafnia's polar orthorhombic form, with Hf and Zr in alternate (001) planes", "formula": "HfZrO4", "space_group": "Pc", "defect": "Ti on a site of Hf next to Y on a site of Zr", "symbol": "Ti_Hf–Y_Zr", "level": "(-2/-3)", "series": ["Capture at the levels of Ti_Hf–Y_Zr in Hf₀.₅Zr₀.₅O₂ in hafnia's polar orthorhombic form, with Hf and Zr in alternate (001) planes", "Capture at the (-2/-3) level of Ti_Hf in Hf₀.₅Zr₀.₅O₂ in hafnia's polar orthorhombic form, with Hf and Zr in alternate (001) planes, alone and with a neighbouring defect", "Capture at the (-2/-3) level of Y_Zr in Hf₀.₅Zr₀.₅O₂ in hafnia's polar orthorhombic form, with Hf and Zr in alternate (001) planes, alone and with a neighbouring defect"], "method": "Every value is calculated by DFT, and not measured, in our plane-wave PAW DFT code. Each is under its method's name: the screened hybrid HSE06; DD-r²SCAN, which is r²SCAN with a share of 1/ε∞ = 0.205 of unscreened exact exchange; the middle-range hybrid HISS; or plain r²SCAN, whose gap is too narrow. The cell has 144 sites, on r²SCAN's lattice, with one mean-value k-point and smooth cutoffs centred on 510 eV (HSE06 and HISS) and 540 eV (DD-r²SCAN and r²SCAN). Each charge's start came from a search of many sites, shapes and spins in r²SCAN and HSE06, on an earlier build. HSE06 relaxed those starts. To find two states that a downhill path joins, one charge's structure is then given the other charge and relaxed. Each method relaxed both states at those spins, and followed each along the line through the minima, with closed shells kept unpolarised. Lower electronic states were searched for at both minima's structures, and not at the other points. The points take a looser SCF tolerance than the default, which moved a test's energy by under 0.2 meV. Where the carrier leaves its orbital on the defect, the difference of the two curves is extended as a straight line. Levels have Kumagai and Oba's correction (Phys. Rev. B 89, 195205), and count from that method's own band edges. The ions beyond the cell are added, as a second vibration that a point charge displaces, to the relaxation energies, Huang–Rhys factors, light, barriers and cross-sections. Cross-sections follow Alkauskas, Yan and Van de Walle (Phys. Rev. B 90, 075202), on each method's anharmonic curves. All take HSE06's electron–phonon coupling with the bands within 26 meV of the edge, uncorrected for the cell's charge, and a point charge's Sommerfeld factor at HSE06's harmonic mean mass. That analysis is by our own code. There is no spin–orbit coupling, dispersion term, vibrational entropy or narrowing of the gap by vibrations.", "lab_check": {"result": "This kind missed most of the marks that were set before it was compared with measurements. Only its levels passed. The figures are HSE06's, mostly for Si, Ge and GaN, and no gate oxide or silicon nitride was checked.", "levels": "Passed in HSE06 and DD-r²SCAN, and missed in the other two. 55 of 57 were found, and missed by 0.13 eV on average (10% of the gap), and by up to 0.67. DD-r²SCAN's missed by 0.13, HISS's by 0.18 and r²SCAN's by 0.28. Differences within a host missed by 0.14 eV, which is 90% of their mean size, though those over 0.2 eV had the right sign in 93% of pairs. The only three in oxides (Ga₂O₃ and ZnO) were all about 0.4 eV too shallow (34 to 71% of their depth). HSE06's gaps of GaN and AlN are 8% too narrow, and the other hybrids' 5 to 16% too wide. Oxides' gaps may be further off.", "relaxation_energies": "Missed. 20 were too large by 0.17 eV on average (53% of the measured mean), as an offset and not a factor, and the other hybrids' were larger still. In GaN about 0.07 eV of that comes from how the measured ones are defined. Changes within a host were good to 28%, and those over 0.1 eV had the right sign in 96% of pairs. Ten phonon energies were 37% too low, largely as they leave out the ions beyond the cell.", "light": "Missed. All 16 energies were too low, by 0.45 eV on average (17%; DD-r²SCAN's missed by 12% and HISS's by 11%) and by up to 1.3 in ZnO, though changes over 0.2 eV within a host all had the right sign. Ten widths in GaN were within 11% on average, but their order was unreliable.", "cross_sections": "Missed badly. 30 of 44 got a value. The 16 that release under three times their relaxation energy were off by a median factor of 10, and by up to 10⁵. The other 14 were off by a median factor of about 6,000, and by up to 10¹⁰ or more, nearly all too low, as were all 7 at attractive centres.", "barriers": "Missed. The cross-sections' own had a value for only 11, which missed by 0.02 eV on average, or as much as their size. Of the 16 classical barriers on the curves, 8 were under 0.1 eV, and the rest were 0.12 to 2.3 eV. So a high barrier or a small cross-section here doesn't show that the real capture is slow."}, "known_error": "A random sample, of 69 levels of 25 defects, was repeated in HSE06 in a cell about twice as large, at one k-point. In gaps over 2 eV the levels moved by 0.3% of the gap on average, the relaxation energies by 1.5% of their mean and the barriers by 5% of theirs. In narrower gaps those were 1.3%, 7% and 27%, the last mostly in a few cases. Cross-sections typically moved under twofold, but at worst by over 10⁵ (in Ge). By the later, fuller set of those repeats, about one in nine distances between the minima, and one in seven Huang–Rhys factors, moved by 10% or more. Searching 26 crossings in all coordinates changed their barriers by about 20% of their mean, and lowered 5 by over 0.1 eV. In a small cell, VASP's HSE06 repeated 172 sums of the two relaxation energies to 0.3% of their mean in the wider gaps, and to 0.5% in the narrower. In one more it ended in another electronic state, and was 55% higher. A barrier that rests on an extended curve is rough. Searching 61 defects again, with three times the random moves, found a lower state at 7 of their 183 stable charges (4%).", "definitions": "Q is the mass-weighted distance along the straight line from the higher charge's minimum (x = 0) to the lower's (x = 1). A charge's relaxation energy is its energy at the other's structure above its own minimum. Its phonon energy is from the cell's curvature along Q about that minimum, and its Huang–Rhys factor counts the phonons in its relaxation. A barrier on the curves is the least classical energy at which the two states meet, with the carrier at its band's edge. Tunnelling or a crossing off the line can make a real activation energy far lower, and a repulsive centre's field adds to it. Marcus's is (released − λ)²/4λ, for the mean relaxation energy λ, where the two are within twofold. A capture is inverted if it releases more than the final charge's relaxation energy. Light's energies are vertical ones, between the level and that band's edge. They're given where they lie in the gap and both charges keep the carrier on the defect, and don't show that it glows. A width is at half height, for a Gaussian. It takes one vibration along the line for all those in the cell, and so is narrower than they would give wherever soft and stiff ones both take part. A cross-section is for direct capture by many phonons alone, into one final structure, and is the coefficient over √(3kT/m), with the density-of-states mass. It leaves out capture through excited or hydrogen-like states, other vibrations, Auger capture and light, so a real one can be far larger. The carrier is taken to be in its band, though many oxides trap holes by themselves. A host's atom between the sites, with an empty site beside it, has sometimes just swung aside by about 1 Å, with its bonds whole. A small v is a vacancy.", "notes_with_values_in_HSE06_unless_they_name_another_method": ["In this host HSE06 traps a hole with no defect, about 0.35 eV from its band's edge. So a defect binds one only by as much as its level is deeper than that.", "Some of these results are doubtful; see the notes after them."], "band_gap_eV": {"HSE06": 5.62, "DD-r²SCAN": 6.33, "HISS": 6.49, "r²SCAN": 4.47}, "level_above_valence_band_eV": {"HSE06": 5.36, "DD-r²SCAN": 5.66, "HISS": 5.94, "r²SCAN": 4.46}, "distance_between_the_minima_u½Å": {"HSE06": 1.46, "DD-r²SCAN": 1.49, "HISS": 1.52, "r²SCAN": 1.29}, "longest_move_of_an_atom_Å": {"HSE06": 0.16, "DD-r²SCAN": 0.16, "HISS": 0.15, "r²SCAN": 0.15}, "part_of_each_relaxation_energy_from_ions_beyond_the_cell_eV": 0.29, "states": [{"charge": -2, "net_spin_μB": 1, "structure_in_HSE06": "One Ti lies on a 7-fold site of Hf, with 7 O at 1.92 to 2.45 Å. One Y lies on a 7-fold site of Zr, with 7 O at 2.16 to 2.36 Å. Those two atoms are 3.65 Å apart.", "relaxation_energy_eV": {"HSE06": 0.95, "DD-r²SCAN": 1.0, "HISS": 1.09, "r²SCAN": 0.73}, "phonon_energy_meV": {"HSE06": 53, "DD-r²SCAN": 54, "HISS": 57, "r²SCAN": 48}, "Huang_Rhys_factor": {"HSE06": 16.0, "DD-r²SCAN": 17.0, "HISS": 18.0, "r²SCAN": 13.0}}, {"charge": -3, "net_spin_μB": 2, "structure_in_HSE06": "One Ti lies on a 7-fold site of Hf, with 7 O at 2.09 to 2.40 Å. One Y lies on a 7-fold site of Zr, with 7 O at 2.12 to 2.37 Å. Those two atoms are 3.71 Å apart.", "relaxation_is_a_rough_one_from_an_extended_curve_in": "HSE06 and r²SCAN", "relaxation_energy_eV": {"HSE06": 0.87, "DD-r²SCAN": 0.93, "HISS": 1.05, "r²SCAN": 0.63}, "phonon_energy_meV": {"HSE06": 48, "DD-r²SCAN": 49, "HISS": 52, "r²SCAN": 42}, "Huang_Rhys_factor": {"HSE06": 16.0, "DD-r²SCAN": 16.0, "HISS": 18.0, "r²SCAN": 12.0}}], "electron_capture": {"reaction": "Ti_Hf–Y_Zr(-2) + e⁻ → Ti_Hf–Y_Zr(-3)", "centre": "repulsive", "energy_released_eV": {"HSE06": 0.26, "DD-r²SCAN": 0.67, "HISS": 0.55, "r²SCAN": 0.01}, "barrier_rests_on_an_extended_curve_in": "r²SCAN", "barrier_on_the_curves_eV": {"DD-r²SCAN": 0.02, "HISS": 0.06}, "Marcus's_barrier_eV": {"HSE06": 0.11, "DD-r²SCAN": 0.02, "HISS": 0.06, "r²SCAN": 0.17}, "absorbed_light_that_frees_the_carrier_eV": {"HSE06": 1.21, "DD-r²SCAN": 1.68, "HISS": 1.65, "r²SCAN": 0.74}, "direct_multiphonon_cross_section_at_300_K_cm²": {"HSE06": 5.2e-20, "DD-r²SCAN": 1.6e-18, "HISS": 3.5e-19, "r²SCAN": 4.8e-21}, "its_range_among_the_hybrids_in_decades": 1.5, "in_HSE06": {"coupling_eV_per_u½Å": 0.035, "coupling_taken_at": "Ti_Hf–Y_Zr(-3)", "Sommerfeld_factor_at_300_K": 0.0004, "coefficient_at_300_K_cm³_per_s": 4.5e-13, "cross_section_cm²": {"150 K": 2.1e-21, "450 K": 3.1e-19}, "its_activation_energy_near_300_K_eV": 0.12}}, "hole_capture": {"reaction": "Ti_Hf–Y_Zr(-3) + h⁺ → Ti_Hf–Y_Zr(-2)", "centre": "attractive", "energy_released_eV": {"HSE06": 5.36, "DD-r²SCAN": 5.66, "HISS": 5.94, "r²SCAN": 4.46}, "barrier_on_the_curves_eV": {"HSE06": "over 2.5", "DD-r²SCAN": "over 2.5", "HISS": "over 2.5", "r²SCAN": "over 2.5"}, "Marcus's_barrier_eV": {"HSE06": "over 2.5", "DD-r²SCAN": "over 2.5", "HISS": "over 2.5", "r²SCAN": "over 2.5"}, "emitted_light_eV": {"HSE06": 4.41, "DD-r²SCAN": 4.65, "HISS": 4.85, "r²SCAN": 3.73}, "its_width_at_0_K_eV": {"HSE06": 0.56, "DD-r²SCAN": 0.58, "HISS": 0.6, "r²SCAN": 0.51}, "doubts_on_the_cross_section": "In HSE06 the capture releases over three times its relaxation energy, where one vibration gives far too little, and other routes usually take over. An attractive centre often captures much faster through its hydrogen-like states.", "direct_multiphonon_cross_section_at_300_K_cm²": {"HSE06": "under 1e-24", "DD-r²SCAN": "under 1e-24", "HISS": "under 1e-24", "r²SCAN": "under 1e-24"}, "in_HSE06": {"coupling_eV_per_u½Å": 0.017, "coupling_taken_at": "Ti_Hf–Y_Zr(-3)", "Sommerfeld_factor_at_300_K": 27.0}}, "agreement_between_methods": {"the_level_lies": {"in the gap's upper half": "HSE06, DD-r²SCAN, HISS and r²SCAN"}, "the_lower_barrier_on_the_curves_is": {"the electron's": "HSE06, DD-r²SCAN, HISS and r²SCAN"}, "the_electron's_capture_is": {"not inverted": "HSE06, DD-r²SCAN, HISS and r²SCAN"}, "the_hole's_capture_is": {"inverted": "HSE06, DD-r²SCAN, HISS and r²SCAN"}, "range_of_λ_among_the_hybrids_as_percent_of_its_mean": 17}, "atoms_in_HSE06": {"orbital_that_takes_the_carrier": "By Löwdin's projections at x = 0.5 and one k-point, which can make like atoms differ, it has 80% on Ti1 (mostly d), and 2% on the half of the atoms that is furthest from the defect.", "bonds_and_near_distances_that_change_most_Å_from_-2_to_-3": ["O1–Ti1 1.924 → 2.090", "O3–Ti1 2.136 → 2.238", "Hf1–O3 2.233 → 2.136", "O2–Ti1 2.079 → 2.175", "O4–Ti1 2.141 → 2.234", "Zr1–O1 2.071 → 1.978"], "columns": "atom | place at x = 0, in Å from the defect's middle | move to x = 1, in Å | moments at x = 0 and 1, in μB | Bader charges likewise", "nearest_atoms": ["Ti1 | 0.19 -1.32 -1.25 | -0.03 -0.06 -0.03 | 0.88 1.57 | 2.09 1.68", "Y1 | -0.19 1.32 1.25 | -0.01 0.00 -0.01 | 0.00 0.01 | 2.27 2.26", "O1 | 0.68 -0.47 0.41 | 0.03 0.00 0.11 | -0.01 0.02 | -1.35 -1.38", "O2 | -0.80 0.32 -2.05 | -0.03 0.06 -0.01 | 0.02 0.02 | -1.37 -1.37", "O3 | 1.16 -2.68 -2.57 | 0.10 -0.12 -0.04 | 0.01 0.03 | -1.39 -1.41", "O4 | 1.84 -0.27 -2.12 | 0.04 0.02 -0.03 | 0.01 0.03 | -1.36 -1.37", "O5 | -1.29 -2.34 -0.07 | -0.07 -0.02 0.03 | 0.01 0.02 | -1.38 -1.38", "O6 | 1.22 2.43 2.56 | 0.00 -0.01 0.00 | 0.00 0.00 | -1.40 -1.40", "O7 | 1.37 -2.80 -0.03 | -0.01 -0.06 0.03 | 0.01 0.02 | -1.37 -1.38", "O8 | -2.08 0.33 0.47 | -0.01 0.01 0.00 | 0.00 0.00 | -1.37 -1.37", "O9 | -0.84 0.32 3.19 | 0.01 0.01 0.01 | 0.00 0.00 | -1.39 -1.39", "O10 | -1.34 2.79 -0.09 | -0.01 0.01 0.00 | 0.00 0.00 | -1.41 -1.41", "O11 | -1.51 2.76 2.55 | 0.00 0.01 0.00 | 0.00 0.00 | -1.40 -1.40", "O12 | 1.42 2.43 -0.08 | 0.00 0.00 0.00 | 0.00 0.00 | -1.39 -1.40", "Zr1 | 2.38 -1.36 1.19 | -0.03 0.01 -0.01 | 0.01 0.04 | 2.73 2.69", "Hf1 | 2.73 -3.68 -1.33 | 0.00 0.01 0.00 | 0.00 0.02 | 2.77 2.76"]}, "curves_in_HSE06": {"columns": "x | Q in u½Å | the cell's energy in eV above its own minimum, of Ti_Hf–Y_Zr(-2) | of Ti_Hf–Y_Zr(-3). Brackets mark a point that the curve leaves out, as one charge's electrons are changing their state there or before it, and a dash one that wasn't obtained.", "points": ["-1.75 | -2.56 | 2.608 | –", "-1.32 | -1.92 | 1.418 | –", "-0.89 | -1.30 | 0.617 | –", "-0.45 | -0.66 | 0.151 | (0.696)", "0.00 | 0.00 | 0.000 | (0.544)", "0.25 | 0.37 | 0.044 | 0.325", "0.50 | 0.73 | 0.172 | 0.146", "0.75 | 1.10 | 0.380 | 0.037", "1.00 | 1.46 | 0.663 | 0.000", "1.49 | 2.18 | 1.426 | 0.141", "2.01 | 2.94 | 2.525 | 0.599", "2.55 | 3.73 | 3.948 | 1.398", "3.12 | 4.55 | 5.760 | 2.598"]}, "host_crystal": {"primitive_cell_Å": ["0.0000 5.0511 0.0000", "-0.0077 0.0000 5.0781", "5.2654 0.0000 -0.0080"], "supercell_matrix": [[-2, 1, -1], [1, -2, -1], [-1, -2, 1]], "nearest_image_Å": 12.5, "means_over_directions_in_r²SCAN": {"optical_permittivity": 4.88, "static_permittivity": 23.6, "mean_longitudinal_optical_phonon_meV": 83}, "masses_of_one_band_and_valley_in_HSE06": {"electron": {"density_of_states": 1.8, "harmonic_mean": 1.8}, "hole": {"density_of_states": 2.5, "harmonic_mean": 1.7}}}, "notes_on_the_results": {"notes_with_values_in_HSE06_unless_they_name_another_method": ["This Ti_Hf–Y_Zr(-3) lies 0.06 eV above the lowest that was found at that charge. The level between the two charges' lowest states is at 5.30 eV from the valence band's edge.", "In the search for starts this pair at -2 and -3 lay above its separated parts at every Fermi level, so there it isn't bound, and would last only while they can't move.", "When the lowest Ti_Hf–Y_Zr(-3) was given a hole, it relaxed to a state 0.07 eV above the lowest Ti_Hf–Y_Zr(-2)."]}, "run_times": ["HSE06 relaxation and search for lower electronic states in our DFT code, 4 runs (144 atoms): 33 to 73 s each on one H100.", "HSE06 in our DFT code: both charges' relaxations, the points of both curves, and the searches for lower electronic states (144 atoms): 317 s on one H100.", "HSE06 relaxation of the perfect supercell, and band edges in the primitive cell, in our DFT code (144 atoms): 24 s on one H200.", "HSE06 electron–phonon couplings with the band edges in our DFT code (144 atoms): 114 s on one H100.", "DD-r²SCAN in our DFT code: both charges' relaxations, the points of both curves, and the searches for lower electronic states (144 atoms): 366 s on one H100.", "DD-r²SCAN relaxation of the perfect supercell, and band edges in the primitive cell, in our DFT code (144 atoms): 24 s on one H200.", "HISS in our DFT code: both charges' relaxations, the points of both curves, and the searches for lower electronic states (144 atoms): 457 s on one H100.", "HISS relaxation of the perfect supercell, and band edges in the primitive cell, in our DFT code (144 atoms): 34 s on one H200.", "r²SCAN in our DFT code: both charges' relaxations, the points of both curves, and the searches for lower electronic states (144 atoms): 1,208 s on 32 vCPUs (Intel Xeon 6975P-C).", "r²SCAN relaxation of the perfect supercell, and band edges in the primitive cell, in our DFT code (144 atoms): 17 s on 32 vCPUs (AMD EPYC)."]}